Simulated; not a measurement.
{"formula": "C13H11N3O5", "space_group": "P2_1", "property": "spin–orbit splittings at the band edges", "method": {"name": "r²SCAN with spin–orbit coupling", "program": "dft", "known_error": "In our tests on 11 semiconductors with no atom heavier than tellurium, r²SCAN's split-off energies were typically 5% under the measured ones (in Carrier and Wei, arXiv:cond-mat/0403409), while its gaps are usually too narrow, and its spin splittings have had only one test against measurement (Sakano et al., arXiv:1205.3005)."}, "notes": ["The bands, and so the gap, were made self-consistent with spin–orbit coupling, with no atom moved.", "Coordinates of k are in the reciprocal axes of the conventional cell.", "The remaining notes are on the crystal's structure and ground state.", "In a crystal of molecules, the gap in r²SCAN+rVV10 was typically 35 to 45% narrower than by G₀W₀ in our tests."], "caution": "The crystal's structure or ground state is in some doubt; see the notes after the results.", "structure": {"cell": {"a": 8.434, "b": 7.127, "c": 10.434, "beta": 106.79}, "sites": [["C", "2a", 0.0397, 0, 0.3634], ["C", "2a", 0.0898, 0.4356, 0.757], ["C", "2a", 0.1543, 0.9196, 0.0536], ["C", "2a", 0.1502, 0.2507, 0.7938], ["C", "2a", 0.2706, 0.2666, 0.9136], ["C", "2a", 0.2895, 0.0671, 0.1175], ["C", "2a", 0.3497, 0.7679, 0.2171], ["C", "2a", 0.3691, 0.3667, 0.5851], ["C", "2a", 0.3744, 0.1349, 0.0113], ["C", "2a", 0.4079, 0.9522, 0.2246], ["C", "2a", 0.4281, 0.1833, 0.5953], ["C", "2a", 0.4296, 0.6295, 0.3048], ["C", "2a", 0.451, 0.5037, 0.6765], ["H", "2a", -0.0166, 0.4446, 0.5461], ["H", "2a", 0.0416, 0.1528, 0.366], ["H", "2a", 0.1603, 0.9477, 0.3607], ["H", "2a", 0.1292, 0.6366, 0.0884], ["H", "2a", 0.1284, 0.2727, 0.1128], ["H", "2a", 0.2599, 0.4044, 0.5051], ["H", "2a", 0.3636, 0.0793, 0.5235], ["H", "2a", 0.382, 0.4874, 0.2975], ["H", "2a", 0.4052, 0.6468, 0.6686], ["H", "2a", 0.4058, 0.015, -0.0414], ["H", "2a", 0.489, 0.2058, 0.0658], ["O", "2a", -0.0473, 0.0836, 0.6451], ["O", "2a", 0.0254, 0.9494, 0.9634], ["O", "2a", 0.2265, 0.2162, 0.1758], ["O", "2a", 0.19, 0.9493, 0.7367], ["O", "2a", 0.2824, 0.4471, 0.9477], ["N", "2a", 0.095, 0.0831, 0.7211], ["N", "2a", 0.1703, 0.5551, 0.8475], ["N", "2a", 0.2004, 0.7543, 0.1143]], "relaxed_in": "r²SCAN+rVV10", "starting_structure": "a measured one from the Crystallography Open Database"}, "values": {"r²SCAN_gap_without_the_coupling_eV": 2.41, "r²SCAN_gap_with_the_coupling_eV": 2.41, "valence_top_at": "near k = (0, 0.33, 0.5)", "conduction_bottom_at": "near k = (0.5, 0.08, 0)", "valence_spin_splitting_meV": 0, "conduction_spin_splitting_meV": 0, "conduction_spin_splitting_coefficient_α_eV_Å": "under 0.05"}, "ground_state": {"method": "r²SCAN+rVV10", "program": "dft", "energy_above_hull_meV_per_atom": 370, "magnetic_order": "none"}, "notes_on_the_results": {"notes": ["Without the coupling, neither edge is a threefold level that lies clear of the other bands, so no split-off energy is given.", "Spins at the valence edge: the band's two branches lie within 1 meV of each other. The edge lies 0.147 Å⁻¹ from the zone-boundary point k = (0, 0.5, 0.5), where time reversal makes them meet, and 3.1 meV higher than the band there. That is more than the splitting, so the edge has been moved by something else, and no linear coefficient describes it.", "Spins at the conduction edge: the band's two branches lie within 1 meV of each other. Near the zone-boundary point k = (0.5, 0, 0) they have no splitting that is linear in k, or one with a coefficient under 0.05 eV Å.", "The remaining notes are on the crystal's structure and ground state.", "The crystal's relaxation moved far from the starting structure.", "Its volume ends 7% smaller and its cell's c ends 7% shorter than in the measured structure from which it began. The calculation leaves out thermal and zero-point expansion."]}, "run_times": {"this_property": ["r²SCAN single point, 2 runs (64 atoms): 18 s (18 k-points) and 51 s (72 k-points) on 16 vCPUs (Intel Xeon).", "r²SCAN single point with band energies, 2 runs (64 atoms, 18 k-points): 41 s (bands at 36 k-points) and 79 s (bands at 69 k-points) on 16 vCPUs (Intel Xeon).", "r²SCAN+SOC single point with band energies (64 atoms, 18 k-points, with a search for the band edges over many further k-points): 5.2 min on 16 vCPUs (Intel Xeon).", "Together these used 2.2 vCPU-hours."]}}